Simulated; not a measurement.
{"formula": "FeAl2", "space_group": "Pnma", "property": "altermagnetism and spin splitting", "method": {"name": "r²SCAN", "program": "dft", "known_error": "Its classing of a given order agreed with a second analysis for all 137 antiferromagnets in our tests, so it is as sure as the calculated order and structure."}, "notes": ["The remaining notes are on the crystal's structure and ground state.", "r²SCAN puts the magnetic metals Cr, Fe and Co too low in energy beside many of their compounds, so one that has been made can seem unstable, most of all where that element is among its competing phases.", "A non-collinear magnetic order, of which none was calculated, may be lower.", "r²SCAN can give a metal moments that are too large, or that the real one lacks, and can choose the wrong order."], "caution": "The crystal's structure or ground state is in some doubt; see the notes after the results.", "structure": {"cell": {"a": 4.967, "b": 4.071, "c": 7.838}, "sites": [["Fe", "4c", 0.1651, 0.25, 0.1302], ["Al", "4c", 0.0981, 0.25, 0.8042], ["Al", "4c", 0.1583, 0.25, 0.4529]], "relaxed_in": "r²SCAN", "starting_structure": "a calculated one from the Alexandria database"}, "values": {"is_altermagnet": false, "largest_spin_moment_within_a_sphere_μB": 1.79, "best_other_order_less_best_altermagnet_meV_per_magnetic_atom": -68}, "ground_state": {"method": "r²SCAN", "program": "dft", "energy_above_hull_meV_per_atom": 56, "magnetic_order": "antiferromagnetic"}, "notes_on_the_results": {"notes": ["In the calculated order, spins are opposed in all of the Fe–Fe pairs at 3.11 Å and in half at 3.32 Å. The real crystal's pattern can be another.", "It isn't an altermagnet, since a translation takes one spin's atoms to the other's, which makes the two spins' bands the same at every k-point. Of the orders that were searched, the best altermagnet lies 68 meV per Fe higher. That compares the best order of each sort on the structure and k-points of the search's rougher runs, and so leaves out what each gains by relaxing.", "The remaining notes are on the crystal's structure and ground state.", "The crystal lies 56 meV per atom above another structure of this formula, one built by analogy with a form of RuAl₂, in space group I4/mmm.", "In its magnetic order, a distortion strains the crystal by up to 0.3% and shifts atoms by up to 0.03 Å, which is averaged out in the structure that is given."]}}